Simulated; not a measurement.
{"formula": "Zr2CoCu", "space_group": "P2_1/m", "property": "electric field gradients and quadrupole couplings", "method": {"name": "r²SCAN", "program": "dft", "known_error": "In our tests on 74 crystals, none a known magnet or with a U, 83 quadrupole couplings lay typically 10% from the measured ones, but small ones can be far off, and in four salts with nearly degenerate d orbitals Fe's Mössbauer splittings were mostly 1.6 to 3 times too large."}, "notes": ["The gradients are for atoms at rest. Vzz is the tensor's principal value of largest size. A coupling is the size of eQVzz/h, for the isotope's tabulated quadrupole moment Q (Stone, IAEA, INDC(NDS)-0833, 2021). A site's number counts its element's sites in the structure's order.", "The gradients are those of the magnetic state, whose order, uneven filling of the orbitals or slight distortion can give a site a gradient or an asymmetry that the structure's symmetry forbids. Where it makes a site's atoms differ, the largest is given. An NQR line leaves out the hyperfine field of that order, which would split it.", "The remaining notes are on the crystal's structure and ground state.", "r²SCAN puts the magnetic metals Cr, Fe and Co too low in energy beside many of their compounds, so one that has been made can seem unstable, most of all where that element is among its competing phases."], "caution": "Some of these results are doubtful; see the notes after them.", "structure": {"cell": {"a": 5.419, "b": 4.131, "c": 6.563, "beta": 113.13}, "sites": [["Zr", "2e", 0.2125, 0.25, 0.4254], ["Zr", "2e", 0.2329, 0.25, 0.9137], ["Co", "2e", 0.6595, 0.25, 0.294], ["Cu", "2e", 0.6708, 0.25, 0.8001]], "relaxed_in": "r²SCAN", "starting_structure": "a calculated one from the Open Quantum Materials Database"}, "values": {"sites": {"Zr1": {"Vzz_1e21_V_per_m2": -4.5, "asymmetry": 0.59, "isotope": "91Zr", "quadrupole_coupling_size_MHz": 19.1, "highest_NQR_line_MHz": 5.42}, "Zr2": {"Vzz_1e21_V_per_m2": 2.07, "asymmetry": 0.87, "isotope": "91Zr", "quadrupole_coupling_size_MHz": 8.82, "highest_NQR_line_MHz": 2.38}, "Co": {"Vzz_1e21_V_per_m2": 5.55, "asymmetry": 0.48, "isotope": "59Co", "quadrupole_coupling_size_MHz": 56.4, "highest_NQR_line_MHz": 11.8}, "Cu": {"Vzz_1e21_V_per_m2": 3.66, "asymmetry": 0.27, "Vzz_axis": "at 82° to its shortest bond (to Co)", "isotope": "63Cu", "quadrupole_coupling_size_MHz": 19.5, "highest_NQR_line_MHz": 9.85}}}, "ground_state": {"method": "r²SCAN", "program": "dft", "energy_above_hull_meV_per_atom": 37, "magnetic_order": "antiferromagnetic"}, "notes_on_the_results": {"notes": ["By Löwdin's projections, Cu's d orbitals hold 9.62 electrons, and dxy + dx²−y² − (dxz + dyz)/2 − dz² is −0.03, with z along the axis of Vzz. These counts move charge from anions to cations, so they compare only between sites with like neighbours, and to about 0.03 electron. A positive imbalance makes Vzz more positive, but uneven p orbitals, which aren't counted, often outweigh it.", "At Zr1, Zr2 and Co, a coarser mesh of k-points may change the gradient by up to a quarter, or by 0.04 × 10²¹ V/m² where it is small.", "Where the asymmetry is near 1, Vzz's sign and axis say little.", "The remaining notes are on the crystal's structure and ground state.", "Only some starts reach its moments, and DFT often gives such a metal moments that the real one lacks, so this one's may not be real."]}, "run_times": {"this_property": ["r²SCAN single point with electric field gradients, 6 runs (16 atoms, spin-polarised): from 76 s (336 k-points) to 5.7 min (700 k-points) on 16 vCPUs (AMD EPYC), summing to 22 min.", "r²SCAN single point, 2 runs (16 atoms, 336 k-points, spin-polarised): 2.2 to 2.3 min each on 16 vCPUs (AMD EPYC).", "Together these used 7.1 vCPU-hours."]}}